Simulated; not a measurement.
{"formula": "CuMgMn3O8", "space_group": "Cm", "property": "relaxed structure and formation energy", "method": {"name": "r²SCAN+U (U = 1.7 eV on Mn)", "program": "dft", "known_error": "On oxides and halides with a U in our tests, it missed measured formation enthalpies by 0.03 eV per atom and volumes by 1% on average. Its competing phases and elements may have used any of our builds. Put on one zero, their energies agreed within 0.13 meV per atom in nine of ten, but about one magnetic run in fifty ended in another state."}, "notes": ["The hull is built from a list of measured and predicted phases of these elements, in the same method. Most of those were relaxed by a learned potential and then loosely by DFT, which in a few left the potential's cell as it was.", "The energies of the metals with a U, and of O₂, F₂ and Cl₂, each have a shift that is fitted to measured formation enthalpies.", "A label such as Mn1 counts that element's sites, in the structure's order.", "The formation energy is relative to fcc Cu, hcp Mg, Mn's fitted energy and O₂'s fitted energy.", "The relaxed crystal is itself among the listed phases, one from the Materials Project.", "r²SCAN binds monovalent Cu in oxides too weakly against divalent Cu and the metal, by about 0.1 eV for each Cu atom in our test against measurement. So it makes Cu₂O unstable against CuO and Cu, though the real one is stable.", "Its gap is called direct or indirect in the zone of the magnetic cell, which is twice as large as the crystal's primitive cell and folds its bands.", "r²SCAN+U can choose the wrong magnetic order, or give one to a crystal that really has none."], "caution": "Some of these results are doubtful; see the notes after them.", "structure": {"cell": {"a": 10.619, "b": 5.732, "c": 5.728, "beta": 126.55}, "sites": [["Cu", "2a", 0, 0, 0], ["Mg", "2a", 0.3851, 0, 0.6404], ["Mn", "2a", 0.9979, 0, 0.4877], ["Mn", "4b", 0.2501, 0.2554, 0.9957], ["O", "2a", 0.2616, 0, 0.2228], ["O", "2a", 0.2299, 0, 0.743], ["O", "2a", 0.7749, 0, 0.2476], ["O", "2a", 0.7296, 0, 0.7686], ["O", "4b", 0.0224, 0.2249, 0.7657], ["O", "4b", 0.4691, 0.2778, 0.2208]], "relaxed_in": "r²SCAN+U (U = 1.7 eV on Mn)", "before_relaxation": {"source": "a calculated one from the Materials Project", "space_group": "Cm", "cell": {"a": 10.383, "b": 5.849, "c": 5.898, "beta": 124.11}, "sites": [["Cu", "2a", 0, 0, 0], ["Mg", "2a", 0.3848, 0, 0.6295], ["Mn", "2a", 0.9993, 0, 0.4923], ["Mn", "4b", 0.2524, 0.2544, 0.9993], ["O", "2a", 0.2441, 0, 0.2139], ["O", "2a", 0.2523, 0, 0.7768], ["O", "2a", 0.7476, 0, 0.2071], ["O", "2a", 0.7615, 0, 0.7928], ["O", "4b", 0.023, 0.2279, 0.7603], ["O", "4b", 0.4731, 0.2751, 0.2274]]}}, "values": {"formation_energy_eV_per_atom": -1.832, "energy_above_hull_meV_per_atom": 68, "band_gap_eV": 0.62, "gap_is_direct": false, "least_direct_gap_eV": 0.85, "density_g_per_cm3": 4.51, "volume_Å3_per_atom": 10.77, "magnetic_order": "antiferromagnetic", "kind_of_order_is_decided_in_this_method": true, "net_moment_μB_per_formula_unit": 0.0, "dimensions_of_bonding": 3, "is_polar": true, "nearest_neighbours_Å": {"Mn–O": 1.84, "Mg–O": 1.93, "Cu–O": 1.96}, "neighbours": {"Cu": "6 O (4 at 1.96 to 1.97 and 2 at 2.26 to 2.34 Å) [CuO₆ octahedron, uneven bonds, angles 75 to 105°]", "Mg": "4 O (1 at 1.93, 2 at 1.97 and 1 at 2.05 Å) [MgO₄ tetrahedron, angles 105 to 116°]", "Mn1 and Mn2": "6 O at 1.84 to 1.98 Å [MnO₆ octahedron, angles 82 to 98°]", "O1": "2 Mn at 1.91 Å, 1 Mg at 1.93 Å and 1 Cu at 2.26 Å", "O2": "3 Mn at 1.98 Å and 1 Mg at 2.05 Å", "O3": "3 Mn (1 at 1.90 and 2 at 1.91 Å)", "O4": "2 Mn at 1.84 Å (100° apart) and 1 Cu at 2.34 Å", "O5": "2 Mn at 1.94 and 1.95 Å, 1 Mg at 1.97 Å and 1 Cu at 1.97 Å", "O6": "2 Mn at 1.87 and 1.88 Å and 1 Cu at 1.96 Å"}, "shortest_distances_of_other_pairs_Å": {"Mn–Mn": 2.8, "Cu–Mn": 2.81, "Cu–Mg": 3.31, "Mg–Mn": 3.4}, "lowest_mixture_of_other_formulas": [{"formula": "Mg2Mn3O8", "space_group": "R-3m", "share_of_atoms": 0.5, "formation_energy_eV_per_atom": -2.27, "structure_is_by_analogy": true}, {"formula": "MnO2", "space_group": "P4_2/mnm", "share_of_atoms": 0.346, "formation_energy_eV_per_atom": -1.836, "structure_is_from": "the Materials Project"}, {"formula": "CuO", "space_group": "C2/c", "share_of_atoms": 0.154, "formation_energy_eV_per_atom": -0.845, "structure_is_from": "the Materials Project"}], "energy_above_that_mixture_meV_per_atom": 68}, "notes_on_the_results": {"notes": ["DFT reaches this structure both by itself and after a learned potential has taken the relaxation's first steps. No distortion of lower symmetry was looked for, except any that an order of spins or orbitals brings, so the crystal may be unstable against one.", "Through its 6 O, Cu shares edges with 6 Mn, and corners with 3 Mg. Through its 4 O, Mg shares corners with 3 Cu and 9 Mn. Through its 6 O, each Mn shares edges with 2 Cu and 4 Mn, and corners with 3 Mg.", "Another structure of this formula, one from the Materials Project in space group C2/m, lies 1 meV per atom above the crystal, which counts as a tie, and its volume is about 2% larger.", "In rougher runs, whose k-points may differ, another magnetic order lies only 1.9 meV per Cu or Mn atom above the one that is given, and has a gap in r²SCAN+U that is about 0.3 eV narrower.", "Occupations of the d shells' natural orbitals, out of 1 for each spin, with U = 1.7 eV on Mn: Mn1, majority 0.99 × 3, 0.51, 0.49 and minority 0.32, 0.31, 0.14, 0.11, 0.10; Mn2, majority 0.99 × 3, 0.52, 0.48 and minority 0.33, 0.30, 0.16, 0.11, 0.10.", "The crystal has moments on Cu, which has no U, and in our tests on such compounds the gap in r²SCAN+U was typically a third of HSE06's."]}, "run_times": {"relaxation_and_ground_state": ["The learned potential PET-OMat, first guess at the structure, which DFT may not use (13 atoms): 8 s on 4 vCPUs (Intel Xeon).", "r²SCAN+U single point, 2 runs (13 atoms, 4×4×4 k-mesh, spin-polarised): 23 to 25 s each on 4 vCPUs (AMD EPYC).", "r²SCAN+U search for the lowest filling of the orbitals, 2 runs (13 atoms, 16 k-points, spin-polarised, light settings): 33 s each on 4 vCPUs (AMD EPYC).", "r²SCAN+U single point, 18 runs (13 atoms): from 18 s (4×4×4 k-mesh, spin-polarised) to 38 s (144 k-points, spin-polarised, light settings) on 4 vCPUs (AMD EPYC), summing to 8.1 min.", "r²SCAN+U single point, 24 runs (spin-polarised): from 12 s (13 atoms, 5×5×5 k-mesh, light settings) to 35 s (26 atoms, 160 k-points) on 16 vCPUs (AMD EPYC), summing to 7.5 min.", "r²SCAN+U relaxation, 4 runs (spin-polarised): from 21 s (13 atoms, 5×5×5 k-mesh, 6 steps) to 63 s (13 atoms, 300 k-points, 10 steps) on 16 vCPUs (AMD EPYC), summing to 2.5 min.", "r²SCAN+U single point with band energies, 2 runs (26 atoms, 160 k-points, spin-polarised): 31 s (bands at 15 k-points) and 66 s (bands at 131 k-points) on 16 vCPUs (AMD EPYC).", "Together these used 3.7 vCPU-hours."]}}